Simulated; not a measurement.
{"formula": "Na4SnS4", "space_group": "P-42_1c", "property": "elastic stiffness", "method": {"name": "r²SCAN, from the stresses under strains of about 1% with the atoms relaxed, at 0 K", "program": "dft", "known_error": "In our tests of r²SCAN on semiconductors and insulators without moments, the bulk modulus was typically 6% from the measured one (167 crystals), and the shear modulus 4%, mostly too high (57)."}, "notes": ["The constants are the independent ones, in Voigt's notation, with x along a and y in the plane of a and b.", "The first three moduli are a polycrystal's, as Hill's means of Reuss's and Voigt's bounds, and they give the sound speeds and the Debye temperature. The hydrostatic bulk modulus is a single crystal's, in the limit of zero pressure. The minimum conductivity is Cahill's estimate of what vibrations alone would carry in the same solid fully disordered, at high temperature, and isn't the crystal's.", "An elastically stable crystal can still have unstable vibrations.", "The values leave out spin–orbit coupling.", "The remaining notes are on the crystal's structure and ground state.", "The gap in r²SCAN is typically 20 to 30% too narrow, by our tests."], "structure": {"cell": {"a": 7.827, "c": 6.965}, "sites": [["Na", "8e", 0.0925, 0.303, 0.4702], ["Sn", "2a", 0, 0, 0], ["S", "8e", 0.0943, 0.7605, 0.8107]], "relaxed_in": "r²SCAN", "starting_structure": "a calculated one from the Materials Project"}, "values": {"bulk_modulus_GPa": 25.8, "shear_modulus_GPa": 12.0, "young_modulus_GPa": 31.1, "poisson_ratio": 0.3, "elastically_stable": true, "elastic_constants_GPa": {"C11": 42.3, "C12": 11.4, "C13": 17.3, "C33": 61.2, "C44": 8.0, "C66": 14.3}, "density_g_per_cm3": 2.64, "hydrostatic_bulk_modulus_GPa": 25.1, "bulk_modulus_bounds_GPa": [25.1, 26.4], "shear_modulus_bounds_GPa": [11.2, 12.7], "universal_anisotropy_index": 0.71, "bulk_over_shear_modulus": 2.15, "young_moduli_along_x_y_z_GPa": [36.3, 36.3, 50.1], "linear_compressibilities_along_x_y_z_per_TPa": [16.3, 16.3, 7.11], "longitudinal_sound_speed_km_per_s": 3.98, "transverse_sound_speed_km_per_s": 2.13, "mean_sound_speed_km_per_s": 2.38, "debye_temperature_K": 247, "minimum_lattice_thermal_conductivity_W_per_m_K": 0.56}, "measured": ["Measured: density 2.64 g/cm³ (tetragonal).", "Measured: density 2.64 g/cm³ (tetragonal, experimental density).", "Measured: density 2.64 g/cm³ (tetragonal, directly measured)."], "ground_state": {"method": "r²SCAN", "program": "dft", "energy_above_hull_meV_per_atom": 0, "magnetic_order": "none"}, "run_times": {"this_property": ["r²SCAN relaxation in a fixed cell for the elastic constants, 5 runs (18 atoms, 48 k-points): from 37 s (2 steps) to 1.7 min (5 steps) on 4 vCPUs (Intel Xeon), summing to 5.5 min."]}}